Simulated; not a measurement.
{"material": "amorphous Pb₄₂Ge₂₅Bi₂₁Nb₁₂ oxide", "family": "optical oxide films and glasses", "design": {"base": "Pb", "second": "Ge", "second_percent": 25, "third": "Bi", "third_percent": 21, "fourth": "Nb", "fourth_percent": 12}, "nominal_atomic_percent": {"Bi": 8.28, "Ge": 9.86, "Nb": 4.73, "O": 60.55, "Pb": 16.57}, "method": "One cell of this glass, which learned potentials quenched from the melt and DFT then relaxed. One cell's values scatter about the glass's. Springs kept the hot anions from pairing. So fast a quench leaves more disorder than a real glass has, and the composition may really crystallise or unmix. VASP then calculated the cells in r²SCAN+rVV10 at one k-point, without spin. A learned potential proposes how the ions follow a strain or a field, and directions in which it slides are pinned. That can leave one cell's modulus a fifth too high. The moduli are Voigt's averages, an upper bound. Neighbours are counted within 1.32 times the cation's usual distance to its three nearest anions, and their means are over the cations. The mean bond length averages each kind of bond's median. The formation energy is from the elements' crystals and molecules, with no correction. The electrons' responses are plain r²SCAN's. The spectrum is of independent electrons on a finer mesh, with the empty bands raised by HSE06's shift. Tauc's line is fitted where α is 30,000 to 200,000 per cm, and no gap is given where it ends well below the cells' lowest transitions. The index is at 633 nm, from ε∞ in a finite field, with that spectrum's dispersion.", "check_against_measurements": {"summary": "Against measurements on dense films and bulk glasses of oxides and oxynitrides, this method's mean error, and its root-mean-square error in a change, were: density 1% low and 5% (45 cases); Young's modulus 18% low and 21% (29 cases); index 1% high and 3% (34 cases); dielectric constant κ 3% low and 37% (76 cases); Tauc gap 13% low and 23% (31 cases, and 1 with no value). Over amorphous materials of all sorts, they were 1% high and 2% for 50 bond lengths, and 1% high and 13% for 53 coordination numbers. No formation energy or thermal conductivity was compared.", "properties": {"density": {"bar": "met", "least_change_taken_as_resolved": "12%"}, "Young's modulus": {"bar": "missed, with an error in a change of 21% (23% among films), against a bar of 11% and 64% for predicting no change", "least_change_taken_as_resolved": "26%"}, "refractive index": {"bar": "missed, with an error in a change of 4.1% among films, against a bar of 3.5% and 19% for predicting no change", "least_change_taken_as_resolved": "7%"}, "dielectric constant κ": {"bar": "missed, with an error in a change of 37% (45% among films), against a bar of 15% and 90% for predicting no change", "least_change_taken_as_resolved": "57%"}, "Tauc gap": {"bar": "missed, with an error in a change of 23%, against a bar of 9% and 39% for predicting no change", "least_change_taken_as_resolved": "26%"}, "mean bond length": {"bar": "missed, with an error in a change of 2.7% among films, against a bar of 2% and 22% for predicting no change", "least_change_taken_as_resolved": "4%"}, "mean coordination number": {"bar": "missed, with an error in a change of 13% (15% among films), against a bar of 10% and 69% for predicting no change", "least_change_taken_as_resolved": "17%"}}}, "atoms_in_the_cell": {"Bi": 9, "Ge": 10, "Nb": 5, "O": 63, "Pb": 17}, "density_g_per_cm3": 6.853, "youngs_modulus_gpa": 29.678, "mean_coordination": 4.707, "mean_bond_length_angstrom": 2.198, "formation_energy_ev_per_atom": -1.691, "bulk_modulus_gpa": 24.544, "shear_modulus_gpa": 11.428, "failures": [], "structure_from_the_learned_potential": {"cubic_cell_side_angstrom": 12.421, "positions_angstrom": {"Bi": [[3.55, 11.388, 7.525], [2.489, 4.695, 8.846], [11.209, 11.328, 5.111], [0.68, 10.203, 10.335], [1.368, 5.362, 5.545], [7.936, 6.211, 9.576], [6.843, 10.151, 7.798], [9.906, 11.733, 9.054], [11.425, 12.235, 0.24]], "Ge": [[4.508, 8.724, 2.313], [8.407, 4.982, 4.201], [4.578, 10.933, 10.919], [11.164, 3.583, 4.231], [9.415, 6.576, 6.815], [11.175, 8.827, 2.627], [8.394, 8.835, 10.714], [11.959, 8.723, 7.38], [9.386, 10.932, 2.502], [5.792, 1.38, 1.52]], "Nb": [[0.663, 1.439, 9.816], [4.727, 2.579, 7.347], [6.967, 10.728, 0.801], [7.464, 3.909, 12.312], [2.738, 7.953, 8.075]], "O": [[2.823, 6.249, 4.244], [4.43, 4.028, 8.553], [9.123, 6.329, 5.088], [7.926, 10.424, 5.938], [7.394, 3.509, 10.528], [9.143, 0.985, 10.211], [11.608, 9.731, 8.758], [1.178, 12.085, 9.455], [11.887, 1.932, 8.522], [9.461, 7.509, 10.269], [10.233, 9.689, 3.931], [10.219, 7.509, 2.007], [2.345, 4.271, 1.373], [5.447, 11.422, 6.568], [0.814, 7.551, 7.627], [9.771, 12.277, 3.536], [9.253, 3.211, 0.322], [9.875, 5.12, 7.679], [4.561, 2.925, 5.58], [9.367, 3.529, 4.698], [6.848, 1.855, 0.214], [4.127, 1.916, 1.384], [8.253, 9.227, 12.402], [6.317, 11.037, 11.468], [5.818, 12.019, 1.623], [6.448, 2.035, 7.624], [1.593, 3.424, 4.378], [0.878, 11.467, 12.415], [5.255, 8.468, 3.874], [12.419, 9.745, 6.039], [3.863, 9.427, 11.355], [11.082, 11.248, 10.857], [11.339, 2.643, 2.779], [3.567, 1.141, 7.701], [11.659, 2.95, 5.794], [6.467, 2.035, 3.008], [4.06, 8.659, 6.974], [5.799, 9.263, 1.194], [1.888, 3.73, 7.056], [2.183, 9.644, 8.706], [11.632, 5.197, 3.79], [2.001, 2.669, 9.876], [3.321, 7.085, 9.595], [0.377, 8.485, 3.011], [12.028, 1.652, 11.387], [0.421, 11.494, 3.906], [8.759, 5.073, 2.481], [7.885, 10.005, 2.639], [7.767, 12.073, 8.07], [8.019, 5.742, 12.071], [10.557, 7.881, 6.767], [7.964, 7.172, 7.594], [4.857, 11.15, 9.18], [3.742, 12.241, 11.644], [8.595, 11.832, 1.092], [6.853, 8.003, 10.229], [4.02, 7.234, 1.509], [8.54, 10.214, 9.663], [3.193, 9.865, 2.316], [6.739, 4.907, 4.556], [10.771, 10.24, 1.541], [5.849, 4.326, 0.772], [2.875, 6.147, 7.067]], "Pb": [[1.401, 2.539, 2.369], [1.772, 9.732, 4.297], [10.873, 5.325, 1.63], [7.885, 7.22, 1.391], [4.736, 7.455, 11.456], [7.684, 8.751, 4.542], [5.065, 3.813, 3.492], [3.849, 3.566, 12.307], [2.016, 6.436, 2.098], [1.313, 1.91, 6.025], [4.724, 6.847, 5.475], [8.936, 1.85, 2.355], [2.776, 11.914, 1.21], [7.181, 0.287, 5.909], [9.873, 2.97, 7.163], [6.865, 1.112, 9.971], [10.116, 2.931, 10.668]]}}, "structure_relaxed_by_dft": {"cubic_cell_side_angstrom": 12.258, "positions_angstrom": {"Bi": [[3.462, 11.192, 7.323], [2.328, 4.646, 8.811], [11.042, 11.213, 5.101], [0.712, 10.017, 10.298], [1.431, 5.143, 5.463], [7.701, 6.069, 9.363], [6.756, 10.056, 7.697], [9.822, 11.644, 8.899], [11.297, 12.138, 0.333]], "Ge": [[4.475, 8.516, 2.329], [8.298, 4.946, 4.064], [4.458, 10.88, 10.747], [11.023, 3.543, 4.183], [9.236, 6.518, 6.704], [11.05, 8.659, 2.621], [8.297, 8.687, 10.489], [11.802, 8.593, 7.355], [9.269, 10.756, 2.479], [5.714, 1.355, 1.562]], "Nb": [[0.731, 1.336, 9.805], [4.508, 2.729, 7.213], [6.887, 10.559, 0.742], [7.38, 3.878, 12.131], [2.72, 7.802, 8.013]], "O": [[2.909, 6.006, 4.171], [4.307, 3.99, 8.646], [9.143, 6.219, 4.958], [7.935, 10.369, 5.884], [7.255, 3.511, 10.345], [9.037, 1.037, 10.063], [11.433, 9.571, 8.755], [1.342, 11.87, 9.383], [11.831, 1.811, 8.469], [9.314, 7.35, 9.955], [10.087, 9.53, 3.912], [10.105, 7.361, 1.935], [2.221, 4.152, 1.294], [5.377, 11.256, 6.383], [0.786, 7.368, 7.534], [9.638, 12.121, 3.506], [9.196, 3.216, 0.283], [9.576, 5.067, 7.653], [4.561, 3.497, 5.588], [9.196, 3.467, 4.624], [6.824, 1.857, 0.299], [4.054, 1.908, 1.398], [8.173, 9.07, 12.193], [6.215, 10.883, 11.258], [5.723, 11.828, 1.598], [6.21, 2.101, 7.485], [1.587, 3.178, 4.328], [0.931, 11.383, 0.046], [5.243, 8.297, 3.878], [0.011, 9.656, 6.039], [3.689, 9.38, 11.151], [11.034, 11.252, 10.703], [11.176, 2.526, 2.775], [3.435, 1.148, 7.192], [11.486, 3.055, 5.811], [6.327, 1.997, 3.081], [4.082, 8.556, 7.0], [5.7, 9.092, 1.139], [2.027, 3.54, 6.982], [2.073, 9.472, 8.576], [11.556, 5.11, 3.651], [2.067, 2.568, 9.825], [3.204, 6.914, 9.577], [0.406, 8.309, 3.055], [11.93, 1.706, 11.358], [0.414, 11.339, 3.843], [8.674, 4.929, 2.349], [7.767, 9.822, 2.583], [7.649, 12.026, 7.979], [7.925, 5.713, 11.837], [10.343, 7.848, 6.725], [7.693, 7.07, 7.339], [4.751, 11.135, 9.012], [3.718, 12.216, 11.538], [8.5, 11.656, 1.048], [6.711, 7.953, 10.009], [4.018, 7.01, 1.528], [8.461, 10.114, 9.502], [3.124, 9.619, 2.306], [6.614, 5.058, 4.325], [10.676, 10.08, 1.528], [5.777, 4.312, 0.766], [2.865, 6.021, 7.024]], "Pb": [[1.338, 2.373, 2.294], [1.775, 9.594, 4.303], [10.784, 5.193, 1.478], [7.76, 7.122, 1.375], [4.687, 7.422, 11.343], [7.64, 8.634, 4.556], [4.894, 3.899, 3.306], [3.775, 3.489, 12.077], [1.968, 6.297, 2.086], [1.189, 1.711, 6.053], [4.81, 6.633, 5.509], [8.795, 1.832, 2.304], [2.81, 11.74, 1.293], [7.062, 0.367, 5.787], [9.635, 2.925, 7.063], [6.727, 1.121, 9.765], [10.076, 2.948, 10.491]]}}, "run_times": ["melt and quench on the learned potential PET-MAD-S 1.6 (with VASP's single points, to correct its pressure), 6 runs (96 to 104 atoms): 4,511 to 7,278 s each on 4 vCPUs (Intel Xeon).", "r²SCAN+rVV10 relaxation in VASP, 6 runs (96 to 104 atoms): 1,008 to 5,805 s each on 16 vCPUs (AMD EPYC, Intel Xeon).", "r²SCAN response to a field in VASP, with no result, 2 runs: 10,348 to 12,627 s each on 16 vCPUs (AMD EPYC).", "r²SCAN+rVV10 elastic constants in VASP, 6 runs (96 to 104 atoms): 1,622 to 3,534 s each on 16 vCPUs (AMD EPYC, Intel Xeon).", "HSE06 levels in VASP, 4 runs (96 to 104 atoms): 281 to 514 s each on 16 vCPUs (AMD EPYC, Intel Xeon).", "r²SCAN optical spectrum in VASP, 4 runs (96 to 104 atoms): 987 to 1,799 s each on 16 vCPUs (AMD EPYC).", "r²SCAN response to a field in VASP, 2 runs (99 to 104 atoms): 7,130 to 10,035 s each on 16 vCPUs (AMD EPYC).", "a step, with no result, 2 runs: 4,957 to 18,233 s each on 16 vCPUs (AMD EPYC, Intel Xeon).", "r²SCAN+rVV10 force constants in VASP (104 atoms): 1,416 s on 16 vCPUs (Intel Xeon)."]}